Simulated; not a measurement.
{"formula": "Hf4Mn2In5", "space_group": "P2/m", "property": "magnetocrystalline anisotropy and orbital moments", "method": {"name": "r²SCAN with spin–orbit coupling, in the projected form, by second variation, summed by tetrahedra", "program": "dft", "known_error": "On 20 ferromagnetic metals in our tests, given their measured structures and orders, it had the measured easy direction for 16 and the anisotropy constant within a factor of two for 10, but another order can reverse its sign. r²SCAN has no unique form for spins that can tilt. On 60 random magnets with small cells, in the DFT code but with smearing, older PAW data and coarser k-meshes, the spin–orbit part in its multicollinear form, which we trust less, differed from the projected form's by a median of 21%, and had the other sign for 6. In the projected form, second variation came within 10% of self-consistent runs for 56 of the 58 of those that had both."}, "notes": ["With so heavy an element, second variation can be a third off a self-consistent result.", "The anisotropy is for 0 K, and includes the dipolar energy. We haven't tested the orbital moments against measurements.", "An element's sites are numbered as they come in the structure.", "The remaining notes are on the crystal's structure and ground state.", "r²SCAN can give a metal moments that are too large, or that the real one lacks, and can choose the wrong order."], "caution": "Some of these results are doubtful; see the notes after them.", "structure": {"cell": {"a": 7.584, "b": 3.267, "c": 9.178, "beta": 94.71}, "sites": [["Hf", "2m", 0.2877, 0, 0.5664], ["Hf", "2m", 0.312, 0, 0.1472], ["Mn", "2n", 0.426, 0.5, 0.3696], ["In", "1b", 0, 0.5, 0], ["In", "2n", 0.0452, 0.5, 0.3322], ["In", "2n", 0.3469, 0.5, 0.8595]], "relaxed_in": "r²SCAN", "starting_structure": "a calculated one, made by putting other elements into a structure from the Materials Project or the Crystallography Open Database and relaxing it with the learned potential PET-OMat"}, "values": {"anisotropy_constant_MJ_per_m3": 0.12, "anisotropy_energy_meV_per_magnetic_atom": 0.085, "easy_axis": "b", "hard_axis": "[1 0 −0.24]", "direction_is_clear_of_the_k_point_error": false, "spin_magnetisation_T": 0.23, "orbital_moments_μB": {"spins along b": {"Hf1": -0.026, "Hf2": -0.024, "Mn": -0.013}, "spins along [0.44 0 1]": {"Hf1": -0.039, "Hf2": -0.031, "Mn": -0.009}}}, "ground_state": {"method": "r²SCAN", "program": "dft", "energy_above_hull_meV_per_atom": 30, "magnetic_order": "ferromagnetic"}, "notes_on_the_results": {"notes": ["Spin–orbit coupling is added to the collinear state by second variation. In r²SCAN the spin moments within atomic spheres are Hf1 −0.21, Hf2 −0.16, Mn 2.85 μB.", "The easiest direction comes out as b. Spins along [0.44 0 1] cost 0.085 meV per magnetic atom more, and along [1 0 −0.24], the hardest, 0.989. The barrier between the first two is K = 0.120 MJ/m³, to within about 0.076 from the k-points and how they are summed. K is too near its error, so which direction is easier isn't settled.", "In meV per magnetic atom, the energy along [0.44 0 1] less that along b is made of +0.075 from spin–orbit coupling in second variation with smearing, +0.003 from removing the smearing and +0.007 from the dipolar fields between the atoms (without a sample's shape). Half the change in each element's spin–orbit energy is Hf +0.061, Mn −0.003, In −0.019. That splits what two elements cause together equally between them, and would add up to the first part if second order were exact. Here the shares add up to +0.040, which is far from it, so they are at best a rough guide to which element causes the anisotropy.", "Orbital moments are means over a site's atoms, projected on orthogonalised (Löwdin) atomic orbitals, in second variation, and positive where parallel to the atom's spin.", "The anisotropy field 2|K|/M would be 1.30 T and the hardness 1.68, but no field, magnetic hardness or energy product is given as a value, since K's sign isn't settled.", "The dipolar part is summed over the spin density of the run without spin–orbit coupling. It leaves out each atom's field on itself, taking an atom to be all the points that lie nearest to it. With touching spheres as the atoms, it would be +0.008 meV per magnetic atom, in place of +0.007.", "In its projected form, r²SCAN sees the spin density only along the direction that is being tested, so a tilt of the spins away from that direction has no exchange field.", "The finest k-mesh has 1,440 points. The directions' energies are summed on it by tetrahedra, which have no smearing but converge more slowly with the k-mesh. The density, the spin and orbital moments and the elements' shares have a Gaussian smearing of 0.1 eV. The PAW data and the cutoff, of 528 eV, are the defaults of the DFT code."]}, "run_times": {"this_property": ["r²SCAN single point (11 atoms, 180 k-points, spin-polarised): 83 s on 8 vCPUs (Intel Xeon).", "NumPy and SciPy, dipolar sum over the spin density: 11 s on 8 vCPUs (Intel Xeon).", "r²SCAN single point with force-theorem magnetic anisotropy, continued from the converged state (11 atoms, 180 k-points, 1,440-point k-mesh for the non-self-consistent bands, spin-polarised): 10 min on 8 vCPUs (Intel Xeon).", "Together these used 96 vCPU-minutes."]}}